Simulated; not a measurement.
{"formula": "Fe14IrGe", "space_group": "Cmmm", "property": "Bader charges", "method": {"name": "r²SCAN, with Bader's analysis of the density", "program": "our DFT code", "known_error": "In our tests on over 100 crystals, our DFT code's and VASP's mean charges of an element differed by 0.01 e in the median, and by about 0.3 e at most, in perchlorates, where our DFT code's match a calculation with all the electrons."}, "notes": ["Sites are numbered by element in the order of the structure's list, and are given only where an element's atoms differ by 0.05 e or more.", "A Bader charge is not an oxidation state: in a salt it's usually smaller, and in an alloy it also counts how the atoms share the space.", "Our own script averages the atoms' charges, and gives any maximum of the density on a bond between two like atoms of a non-metal or metalloid to those atoms.", "Electrons between the atoms, as in an electride, count as an atom's unless the density has a maximum there.", "The values leave out spin–orbit coupling.", "The remaining notes are on the crystal's structure and ground state.", "r²SCAN puts the magnetic metals Cr, Fe and Co too low in energy beside many of their compounds, so one that has been made can seem unstable, most of all where that element is among its competing phases.", "The magnetic orders were compared without spin–orbit coupling, which is strong on Ir, and can change which is lowest.", "r²SCAN can give a metal moments that are too large, or that the real one lacks, and can choose the wrong order."], "structure": {"cell": {"a": 5.842, "b": 8.176, "c": 8.13}, "sites": [["Fe", "2a", 0, 0, 0], ["Fe", "2b", 0.5, 0, 0], ["Fe", "4e", 0.25, 0.25, 0], ["Fe", "4f", 0.25, 0.25, 0.5], ["Fe", "8n", 0, 0.248, 0.25], ["Fe", "8o", 0.2505, 0, 0.2422], ["Ir", "2c", 0.5, 0, 0.5], ["Ge", "2d", 0, 0, 0.5]], "relaxed_in": "r²SCAN", "starting_structure": "a calculated one from the Alexandria database"}, "values": {"mean_charges_e": {"Fe": 0.11, "Ir": -1.18, "Ge": -0.32}, "charges_of_unlike_sites_e": {"Fe1": -0.01, "Fe2": -0.02, "Fe3": 0.05, "Fe4": 0.26, "Fe5": 0.09, "Fe6": 0.14}, "mean_basin_volumes_Å3": {"Fe": 11.5, "Ir": 18.2, "Ge": 14.6}}, "ground_state": {"method": "r²SCAN", "program": "our DFT code", "energy_above_hull_meV_per_atom": 27, "magnetic_order": "ferromagnetic"}, "run_times": {"this_property": ["Our DFT code, r²SCAN single point with Bader charges (16 atoms, 1,024 k-points, spin-polarised): 99 s on 16 vCPUs (AMD EPYC)."]}}